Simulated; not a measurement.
{"material": "amorphous Al₆₉La₃₁ oxide", "nominal_atomic_percent": {"Al": 27.6, "La": 12.4, "O": 60.0}, "how_its_cells_were_made": "The learned potential PET-MAD-S 1.6 cooled 6 melts of about 100 atoms (starting temperature 3400 to 3900 K) at 74 to 85 K/ps, with its pressure corrected to DFT's, to 45% of their starting temperature, and then to 300 K in a few ps. VASP, in r²SCAN+rVV10 without spin, then relaxed each glass's atoms and volume at 0 K. Springs kept the hot anions from pairing. So fast a quench leaves more disorder than a real glass has, and the composition may really crystallise or unmix.", "cell": "Number 6 of 6. One cell's values scatter about the glass's.", "atoms_in_the_cell": {"Al": 28, "La": 12, "O": 60}, "structure": {"method": "A learned potential's quench, last relaxed in r²SCAN+rVV10 by our DFT code.", "cubic_cell_side_angstrom": 10.935, "positions_angstrom": {"Al": [[5.75, 7.61, 7.74], [0.2, 0.76, 8.29], [8.44, 9.05, 4.41], [2.07, 5.61, 7.87], [3.21, 8.05, 9.49], [8.37, 10.01, 10.46], [4.08, 9.95, 7.59], [10.75, 3.11, 2.61], [10.86, 5.4, 0.59], [9.6, 1.76, 10.69], [3.69, 1.76, 10.83], [9.25, 5.76, 3.62], [9.32, 7.64, 1.35], [1.5, 2.98, 9.4], [6.64, 1.41, 10.79], [3.07, 8.93, 4.77], [5.33, 2.95, 2.25], [9.52, 1.64, 5.43], [0.21, 10.17, 5.91], [8.22, 6.57, 6.56], [7.58, 3.73, 5.73], [4.42, 3.28, 5.07], [2.32, 3.73, 0.92], [2.59, 1.23, 6.53], [0.23, 7.02, 5.97], [0.17, 9.36, 3.26], [7.55, 9.46, 7.55], [3.83, 6.3, 5.92]], "La": [[2.55, 1.13, 3.27], [10.39, 8.02, 8.99], [1.7, 10.22, 0.12], [5.23, 3.72, 8.47], [4.59, 6.03, 0.37], [1.95, 5.96, 3.48], [8.72, 0.56, 2.56], [7.82, 4.36, 0.89], [5.97, 0.28, 5.13], [6.06, 6.38, 3.78], [9.54, 4.2, 8.35], [5.16, 9.56, 1.66]], "O": [[3.28, 8.27, 0.32], [0.88, 10.62, 2.31], [9.67, 2.5, 1.34], [9.94, 6.34, 7.14], [4.08, 4.93, 4.68], [10.69, 6.28, 4.45], [9.54, 8.78, 2.67], [8.73, 8.36, 10.82], [1.85, 6.3, 6.19], [8.27, 7.29, 4.9], [10.43, 2.05, 3.96], [5.54, 6.8, 6.23], [0.84, 4.05, 10.91], [10.35, 4.82, 2.33], [3.2, 9.74, 9.05], [1.79, 10.88, 5.54], [3.68, 0.3, 1.03], [10.37, 0.63, 6.69], [7.59, 7.67, 7.8], [9.47, 5.36, 10.42], [4.74, 7.25, 9.1], [3.72, 5.21, 7.43], [2.89, 2.5, 5.41], [10.04, 10.12, 4.52], [8.55, 10.12, 8.75], [7.57, 5.01, 7.01], [4.04, 10.14, 3.86], [0.37, 10.15, 9.07], [1.41, 8.49, 4.13], [7.14, 9.83, 3.38], [1.84, 7.02, 8.96], [7.79, 9.81, 5.91], [3.5, 8.74, 6.47], [2.63, 5.4, 1.42], [0.02, 8.62, 6.64], [5.18, 1.69, 9.9], [9.59, 0.1, 0.27], [5.62, 7.39, 1.83], [8.35, 6.44, 2.22], [4.2, 0.6, 6.88], [5.79, 9.44, 7.72], [3.86, 2.86, 1.32], [5.81, 4.62, 2.2], [8.02, 2.3, 10.1], [3.72, 7.31, 4.31], [6.9, 10.64, 0.22], [8.04, 4.62, 4.27], [1.73, 1.64, 7.98], [1.91, 1.64, 10.67], [1.55, 3.15, 2.47], [3.21, 3.57, 9.91], [0.98, 4.31, 8.24], [0.03, 7.13, 0.88], [10.59, 2.12, 9.3], [8.99, 2.94, 6.45], [4.9, 2.18, 3.74], [7.94, 1.41, 4.62], [6.26, 4.73, 10.18], [6.66, 2.07, 1.52], [5.91, 3.09, 6.04]]}}, "density": {"method": "The volume that VASP's r²SCAN+rVV10 gave after the learned potential's quench.", "known_error": "It was 4% from the measured density (root mean square) in 45 oxide glasses and dense films.", "g_per_cm3": 4.3}, "thermal_conductivity": {"method": "Calculated by the harmonic theory of Allen and Feldman, in r²SCAN+rVV10 without spin, by our plane-wave PAW DFT code. That relaxed the cell's atoms again at its volume, to 0.003 eV/Å, and found its force constants by perturbation theory, at 500 eV and Γ. They were interpolated to 4×4×4 wavevectors, with the long-ranged forces of the Born charges. A mode's diffusivity sums its couplings to the others by the heat flux, and we gave that sum's delta function a Gaussian's standard deviation of 1.3 meV, which is four spacings of the lower half of the modes. The modes have Bose–Einstein statistics, and the structure is frozen at every temperature. Anharmonicity, the long free paths of sound waves, any electrons' heat and a film's interfaces are left out.", "known_error": "It usually reads low, and it failed its check on films. For about 55 bulk oxide glasses at room temperature, it gave a median 0.8 of the measured value, and 0.65 to 1.1 for eight in ten. About a quarter of those were measured as diffusivities, which we multiplied by our own heat capacities. For 19 oxide and nitride films the median was 0.8 too, but that range was 0.5 to 1.6, and it predicted the changes between one laboratory's films no better than assuming none. In–Zn and In–Ga–Zn oxides read 0.45 to 0.75, and no oxide of Hf or Zr could be checked. Other temperatures are nearly unchecked, and the cold values can be much lower still, as Si₃N₄'s was at 100 K.", "at_300_k_w_per_m_k": 0.911, "along_x_y_and_z_at_300_k_w_per_m_k": [0.917, 0.927, 0.887], "by_temperature_w_per_m_k": {"100 K": 0.409, "150 K": 0.595, "200 K": 0.734, "250 K": 0.836, "300 K": 0.911, "400 K": 1.01, "500 K": 1.06, "600 K": 1.09}}, "dielectric_response": {"method": "Perturbation theory in r²SCAN+rVV10 by our DFT code, on a shifted 2×2×2 mesh, with the ions' part from the harmonic modes at Γ. One soft mode can dominate that part in a cell.", "known_error": "These weren't themselves checked against measurements. In 356 oxide cells both constants were a median 2% above those of a method in VASP, whose static constant erred by about 25% against measured oxides. That one was 1.6 to 1.8 times too high for five of nine films with much La or Zr, and only 0.4 to 0.6 of the four highest measured constants, those of Nb₂O₅, SrTa₂O₆, LaLuO₃ and a bismuth borate.", "electronic_dielectric_constant": 3.24, "static_dielectric_constant": 13.7, "mean_born_charges_e": {"Al": 2.7, "La": 3.95, "O": -2.05}}, "run_times": ["r²SCAN+rVV10 relaxation, perturbation theory with a field and Allen–Feldman sums in our DFT code (100 atoms): 479 s on 16 vCPUs (AMD EPYC)."]}